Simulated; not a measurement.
{"formula": "Na2TlAg3Cl6", "space_group": "C2/m", "property": "effective masses", "method": {"name": "r²SCAN+rVV10 without spin–orbit coupling or phonons, as the bare bands' conductivity masses, averaged over each edge's carriers at 300 K", "program": "The DFT code and BoltzTraP2 26.3.1", "known_error": "In our tests against HSE06 with spin–orbit coupling, r²SCAN's mean masses were 8% off for the electrons of 12 semiconductors and 13% off for the holes of nine, which were mostly too light."}, "notes": ["A carrier's mass is the harmonic mean over directions.", "The distance to the next band is the least at one k-point, among the states within 0.1 eV of the edge.", "Spin–orbit coupling on its heavy atoms can change the masses markedly.", "Coordinates of k are in the reciprocal axes of the conventional cell.", "The remaining notes are on the crystal's structure and ground state.", "r²SCAN+rVV10 puts Cu's and Ag's filled d levels too high, so such a compound's gap is typically 1 to 2 eV too narrow, and can close."], "values": {"electron_mass_mₑ": 1.0, "electron_masses_by_direction_mₑ": {"along b": 0.63, "at 6° from the normal to the bc plane": 0.96, "at 6° from c": 2.6}, "electron_density_of_states_mass_mₑ": 2.0, "effective_density_of_conduction_states_at_300_K_per_cm3": 7e+19, "conduction_bottom_at": "near k = (0.63, 0, −0.13)", "distance_to_the_next_conduction_band_eV": 0.49, "hole_mass_mₑ": 0.67, "hole_masses_by_direction_mₑ": {"along c": 0.41, "along b": 0.53, "normal to the bc plane": 8.1}, "hole_density_of_states_mass_mₑ": 1.6, "effective_density_of_valence_states_at_300_K_per_cm3": 5.3e+19, "valence_top_at": "near k = (1, 0.22, −0.5)", "distance_to_the_next_valence_band_eV": 0.69}, "structure": {"cell": {"a": 17.184, "b": 4.016, "c": 8.124, "beta": 101.51}, "sites": [["Na", "4i", 0.3303, 0, 0.6593], ["Tl", "2a", 0, 0, 0], ["Ag", "2c", 0, 0, 0.5], ["Ag", "4i", 0.3378, 0, 0.169], ["Cl", "4i", 0.1663, 0, 0.5824], ["Cl", "4i", 0.1802, 0, 0.0954], ["Cl", "4i", 0.4974, 0, 0.2802]], "relaxed_in": "r²SCAN+rVV10", "starting_structure": "a calculated one from the Alexandria database"}, "ground_state": {"method": "r²SCAN+rVV10", "program": "dft", "energy_above_hull_meV_per_atom": 41, "magnetic_order": "none"}, "run_times": {"this_property": ["r²SCAN+rVV10 single point with band energies, 5 runs (12 atoms, 36 k-points): from 9 s (bands at 294 k-points) to 25 s (bands at 253 k-points) on 16 vCPUs, summing to 77 s.", "r²SCAN+rVV10 single point with band energies (12 atoms, 36 k-points, bands at 2 k-points): 10 s on 4 vCPUs (Intel Xeon).", "BoltzTraP2, band interpolation and Boltzmann transport (12 atoms, 3 bands, 565 irreducible k-points): 5 s on 4 vCPUs (Intel Xeon).", "Together these used 22 vCPU-minutes."]}}